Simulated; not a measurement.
{"formula": "LiTh2Ir4Si3", "space_group": "P-4m2", "property": "Mössbauer parameters", "of": {"nucleus": "193Ir"}, "method": {"name": "r²SCAN", "program": "dft", "known_error": "These runs use's own PAW data, which differ from the ground state's."}, "notes": ["Spin–orbit coupling is left out, which can move the gradients at and beside Th and Ir. In our tests it moved some heavy elements' by next to nothing, and Bi's in Bi₂Se₃ by over half."], "values": {"sites": {"Ir1": {"isomer_shift_mm_per_s": 0.01, "quadrupole_splitting_mm_per_s": 0.54, "Vzz_1e21_V_per_m2": 3.51, "asymmetry": 0, "Vzz_axis": "along c"}, "Ir2": {"isomer_shift_mm_per_s": 0.03, "quadrupole_splitting_mm_per_s": -0.15, "Vzz_1e21_V_per_m2": -0.97, "asymmetry": 0, "Vzz_axis": "along c"}, "Ir3": {"isomer_shift_mm_per_s": 1.58, "quadrupole_splitting_mm_per_s": 7.84, "Vzz_1e21_V_per_m2": 49.0, "asymmetry": 0.48, "Vzz_axis": "at right angles to c"}}, "mean_isomer_shift_mm_per_s": 0.8}, "structure": {"cell": {"a": 4.121, "c": 10.144}, "sites": [["Li", "1a", 0, 0, 0], ["Th", "2g", 0, 0.5, 0.2412], ["Ir", "1c", 0.5, 0.5, 0.5], ["Ir", "1d", 0, 0, 0.5], ["Ir", "2g", 0, 0.5, 0.861], ["Si", "1b", 0.5, 0.5, 0], ["Si", "2g", 0, 0.5, 0.6267]], "relaxed_in": "r²SCAN", "starting_structure": "a calculated one from the Alexandria database"}, "ground_state": {"method": "r²SCAN", "program": "dft", "energy_above_hull_meV_per_atom": 1, "magnetic_order": "none"}, "notes_on_the_results": {"notes": ["The parameters are for atoms at rest. Velocities are for the γ ray of 73 keV. The splitting has the sign of eQVzz, for the ground level's tabulated quadrupole moment Q of +751 mb (Stone, IAEA, INDC(NDS)-0833, 2021). A site's number counts its element's sites in the structure's order.", "By Löwdin's projections in the DFT code, Ir1's d orbitals hold 8.06 electrons, and dxy + dx²−y² − (dxz + dyz)/2 − dz² is −0.19, with z along the axis of Vzz; Ir2's d orbitals hold 8.05 electrons, and dxy + dx²−y² − (dxz + dyz)/2 − dz² is −0.15, with z along the axis of Vzz; Ir3's d orbitals hold 8.16 electrons, and dxy + dx²−y² − (dxz + dyz)/2 − dz² is −0.13, with z along the axis of Vzz. These counts move charge from anions to cations, so they compare only between sites with like neighbours, and to about 0.03 electron. A positive imbalance makes Vzz more positive, but uneven p orbitals, which aren't counted, often outweigh it.", "The isomer shift is against Ir metal, from the density at the nucleus by a straight line that is fitted to the measured shifts of 7 sites. So few sites make the known error itself unsure, and five of them are complex ions, which we calculated in salts of our own choice."]}, "run_times": {"this_property": ["r²SCAN single point with electric field gradients (10 atoms, 2,312 k-points): 2.0 min on 4 vCPUs (Intel Xeon).", "r²SCAN single point with electric field gradients on a coarser k-mesh as a check (10 atoms, 1,152 k-points): 2.3 min on 4 vCPUs (Intel Xeon).", "r²SCAN single point (10 atoms, 576 k-points): 58 s on 4 vCPUs (Intel Xeon).", "Together these used 21 vCPU-minutes."]}}